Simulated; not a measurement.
{"formula": "Ba3TiS5", "space_group": "I4/mcm", "property": "vacancy", "of": {"defect": "S vacancy", "site": ["S", "4c", 0, 0, 0], "charge": 0}, "method": {"name": "r²SCAN+rVV10 supercell, relaxed in a fixed cell", "program": "dft", "known_error": "In 25 pure metals the vacancy's energy was 0.3 eV from the measured one on average and up to 1.1 eV off, and five vacancies other than O's in compounds with a gap were 0.2 to 1.1 eV too low; no alloy or metallic compound was checked, and of magnetic compounds only two oxides, whose O vacancies were 0.3 and 0.9 eV too high."}, "notes": ["It is in a supercell of 72 atoms that repeats every 11.9 Å.", "In the compound the chemical potential of S is at most its element's, and wherever it is lower, the vacancy costs less by as much.", "This functional tends to spread electrons that may really be localised, with a distortion and a deep level, and no starting structure was made to localise a single one.", "Only the neutral defect was calculated, though in a crystal with a gap a charged one may cost less.", "An element's sites are numbered in the order in which the structure lists them.", "The remaining notes are on the crystal's structure and ground state.", "The gap in r²SCAN+rVV10 is typically 20 to 30% too narrow, by our tests."], "values": {"formation_energy_with_its_atom_put_in_its_element_eV": 3.23, "the_same_with_no_atom_moved_eV": 4.05, "element_as": "orthorhombic S₈ (space group Fddd)", "change_of_net_moment_muB": null}, "structure": {"cell": {"a": 8.421, "c": 13.869}, "sites": [["Ba", "4a", 0, 0, 0.25], ["Ba", "8h", 0.1612, 0.6612, 0], ["Ti", "4b", 0, 0.5, 0.25], ["S", "4c", 0, 0, 0], ["S", "16l", 0.1492, 0.6492, 0.3478]], "relaxed_in": "r²SCAN+rVV10", "starting_structure": "a measured one from the Crystallography Open Database"}, "ground_state": {"method": "r²SCAN+rVV10", "program": "dft", "energy_above_hull_meV_per_atom": 0, "magnetic_order": "none"}, "notes_on_the_results": {"notes": ["Of the sites that DFT relaxed, the cheapest is S1.", "Relaxing moves the nearest atoms: 6 Ba by 0.17 to 0.28 Å outwards.", "It has a moment of 0.96 μB. This cell's electrons don't divide between the spins in whole numbers, as a lone defect's would, so its moment is unsure. The crystal's gap in r²SCAN+rVV10 is 1.65 eV, and the vacancy leaves 2.0 electrons in the conduction band or near it. In so small a cell, the vacancy's energy can lie 0.5 eV from a lone one's.", "A learned potential (PET-OMat) gave DFT its first guess, and found no other low minimum by pushing the atoms around this vacancy. A further site was relaxed only with that potential, which puts S2 higher, though it can misrank them."]}, "run_times": {"this_property": ["The learned potential PET-OMat, relaxations of a supercell with a vacancy (71 atoms, 2 defect positions): 40 s on 16 vCPUs (AMD EPYC).", "r²SCAN+rVV10 relaxation in a fixed cell, 3 runs (4 k-points): from 22 s (71 atoms, spin-polarised, 2 steps) to 24 s (71 atoms, 4 steps) on 16 vCPUs (AMD EPYC), summing to 68 s.", "r²SCAN+rVV10 single point, 5 runs (71 atoms, spin-polarised): from 24 s to 38 s (both of those: 4 k-points) on 16 vCPUs (AMD EPYC), summing to 2.6 min.", "r²SCAN+rVV10 single point, 2 runs (18 atoms): 12 s (16 k-points) and 14 s (32 k-points) on 4 vCPUs (AMD EPYC).", "Together these used 73 vCPU-minutes.", "Its runs, timed or not, include those on the perfect crystal, but not any shared ones behind its element's energy."]}}